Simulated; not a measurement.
{"formula": "Sc6RuBi2", "space_group": "P-62m", "property": "magnetic moments under pressure", "method": {"name": "r²SCAN, from cells of slightly less and more volume with the shape and atoms relaxed, at 0 K", "program": "dft", "known_error": "In our tests of r²SCAN on three strongly magnetic metals, the net moment's fall with pressure was within 12% of the measured one in two of them, but three times too small in YFe₂, and in 29 crystals whose d ln m/d ln V was 1 or more, another meta-GGA found no magnetic order in half, and typically differed by a factor of two in the rest."}, "notes": ["The values leave out spin–orbit coupling."], "caution": "The crystal's structure or ground state is in some doubt; see the notes after the results.", "structure": {"cell": {"a": 7.77, "c": 3.992}, "sites": [["Sc", "3f", 0.3858, 0, 0], ["Sc", "3g", 0.7682, 0, 0.5], ["Ru", "1a", 0, 0, 0], ["Bi", "2d", "1/3", "2/3", 0.5]], "relaxed_in": "r²SCAN", "starting_structure": "a calculated one from the Open Quantum Materials Database"}, "values": {"log_moment_slope_with_log_volume": 1.03, "hydrostatic_bulk_modulus_GPa": 74.0}, "ground_state": {"method": "r²SCAN", "program": "dft", "energy_above_hull_meV_per_atom": 3, "magnetic_order": "ferrimagnetic", "kind_of_order_is_decided_in_this_method": false}, "notes_on_the_results": {"notes": ["With 2% less and more volume (steps of 0.02 in ln V), and the shape and atoms relaxed, in the same magnetic order, the pressure changes by +1.55 and −1.42 GPa, which is a bulk modulus of 74.0 GPa. Each 1% of volume changes a by 0.31% and c by 0.39%.", "The integral of the spin density's size, which is 0.20 μB per atom, changes by −2.12% when squeezed and by +2.01% when stretched, so d ln m/d ln V is 1.03. The net moment changes by −0.002 and −0.001 μB per formula unit.", "The remaining notes are on the crystal's structure and ground state.", "The magnetic order is undecided, since the lowest states are too close to rank with confidence. DFT often gives a metal weak moments that the real one lacks, so this one's may not be real."]}, "run_times": {"this_property": ["r²SCAN relaxation in a fixed cell, 8 runs (9 atoms, 637 k-points, spin-polarised): from 1.8 min to 8.0 min (both of those: 3 steps) on 16 vCPUs, summing to 28 min."]}}